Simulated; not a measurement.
{"formula": "AgMgVO4", "space_group": "Pnma", "property": "elastic stiffness", "method": {"name": "r²SCAN, from the stresses under strains of about 1% with the atoms relaxed, at 0 K", "program": "dft", "known_error": "In our tests of r²SCAN on semiconductors and insulators without moments, the bulk modulus was typically 6% from the measured one (167 crystals), and the shear modulus 4%, mostly too high (57)."}, "notes": ["The constants are the independent ones, in Voigt's notation, with x along a and y in the plane of a and b.", "The first three moduli are a polycrystal's, as Hill's means of Reuss's and Voigt's bounds, and they give the sound speeds and the Debye temperature. The hydrostatic bulk modulus is a single crystal's, in the limit of zero pressure. The minimum conductivity is Cahill's estimate of what vibrations alone would carry in the same solid fully disordered, at high temperature, and isn't the crystal's.", "An elastically stable crystal can still have unstable vibrations.", "The remaining notes are on the crystal's structure and ground state.", "r²SCAN puts Cu's and Ag's filled d levels too high, so such a compound's gap is typically 0.8 to 1.5 eV too narrow, and can close."], "values": {"bulk_modulus_GPa": 107, "shear_modulus_GPa": 42.5, "young_modulus_GPa": 113, "poisson_ratio": 0.32, "elastically_stable": true, "elastic_constants_GPa": {"C11": 176, "C12": 62.6, "C13": 85.2, "C22": 155, "C23": 76.3, "C33": 193, "C44": 29.2, "C55": 48.8, "C66": 39.7}, "density_g_per_cm3": 4.9, "hydrostatic_bulk_modulus_GPa": 106, "bulk_modulus_bounds_GPa": [106, 108], "shear_modulus_bounds_GPa": [41.5, 43.5], "universal_anisotropy_index": 0.26, "bulk_over_shear_modulus": 2.51, "young_moduli_along_x_y_z_GPa": [132, 119, 136], "linear_compressibilities_along_x_y_z_per_TPa": [3.18, 4.11, 2.16], "longitudinal_sound_speed_km_per_s": 5.78, "transverse_sound_speed_km_per_s": 2.95, "mean_sound_speed_km_per_s": 3.3, "debye_temperature_K": 430, "minimum_lattice_thermal_conductivity_W_per_m_K": 1.2}, "structure": {"cell": {"a": 9.408, "b": 6.705, "c": 5.315}, "sites": [["Ag", "4c", 0.1507, 0.25, 0.4973], ["Mg", "4a", 0, 0, 0], ["V", "4c", 0.3218, 0.25, 0.023], ["O", "4c", 0.1348, 0.25, 0.0584], ["O", "4c", 0.3841, 0.25, 0.7141], ["O", "8d", 0.1144, 0.5516, 0.6833]], "relaxed_in": "r²SCAN", "starting_structure": "a calculated one from the Materials Project"}, "ground_state": {"method": "r²SCAN", "program": "dft", "energy_above_hull_meV_per_atom": 11, "magnetic_order": "none"}, "run_times": {"this_property": ["r²SCAN relaxation in a fixed cell for the elastic constants, 7 runs (28 atoms, 72 k-points): from 14 s (2 steps) to 32 s (5 steps) on 16 vCPUs (AMD EPYC), summing to 3.1 min."]}}